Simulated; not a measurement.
{"material": "amorphous Ga₀.₇Tb₀.₃O₁.₅ on 4H-SiC", "family": "amorphous insulators on GaN and silicon carbide", "design": {"channel": "4H-SiC", "host": "Ga", "guest": "Tb", "share": 0.3, "nitrogen": 0}, "what": "one cell of amorphous Ga₀.₇Tb₀.₃O₁.₅", "formula": "Ga32Tb14O69", "method": "Quenched from the melt with the learned potential PET-MAD, which also gave the vibrations, and relaxed with its cell in r²SCAN (our DFT code). The gap with vibrations is from one snapshot, so its difference from the gap at rest is noisy. A gap is at Γ. It passes over one filled level for every 20 anions, and up to as many empty ones that are spread over fewer than ten atoms. The optical permittivity is from r²SCAN in VASP.", "check_against_measurements": {"summary": "Barriers for holes were compared with 18 photoemission values from three groups, mostly of simple oxides on GaN. A change of insulator within one group's values was 0.63 eV off, against 1.03 eV for predicting no change, but among the metal oxides alone it was hardly better than predicting no change. Barriers for electrons failed the same check (1.6 eV off, no better than no change), and oxynitrides, the interface's own dipole and the other properties are unchecked.", "properties": {"barrier for holes": {"bar": "missed, with an error in a change of 0.63 eV, where 0.5 was allowed and predicting no change gives 1.03", "least_change_taken_as_resolved": "0.65 eV"}}, "failed": {"barrier for electrons": "an error in a change of 1.63 eV, against a bar of 0.50 and 1.60 for predicting no change"}}, "known_limit": "Against 12 measured cases on GaN and SiC, ten of this method's conduction edges were within about 0.8 eV, as often high as low. MgO's was about 3 eV too low, and that of an oxide of Al and Ti 1.5 eV too high. So a change in the barrier for electrons between insulators was no better than predicting none. Where our DFT code holds a lanthanide's 4f shell in the core, it uses pslibrary's PAW files with an added f projector. That projector was set by agreement with VASP, so a repeat in VASP isn't wholly independent.", "caveats": ["The learned potential treated Tb as Y. DFT has Tb with its 4f shell in the core, so the edges leave out any 4f levels.", "By our own rule, a cell is partly crystallised if its cations' strongest Bragg peak is over half a perfect crystal's. Glassy ones have 0.15 to 0.4 of it, and some lie between.", "The hybrid's gaps of these glasses can miss those of real films by about 2 eV either way. Silica's is 9.9 eV against a measured 8.9 (Afanas'ev and Stesmans, 2000), and MgO's barriers on GaN are 2.3 eV for holes and 0.1 for electrons, against a measured 1.2 and 2.8 (Supardan and colleagues, 2019)."], "quench_ps": 14.4, "partly_crystallised": false, "density_g_cm3": 5.96, "optical_permittivity_zz": 3.483, "gap_ev": {"r2scan": 3.206, "hse06": 4.308, "dielectric_dependent_pbe0": 5.406, "dielectric_dependent_pbe0_with_vibrations": 5.149}, "cations": {"Ga": {"anions_around": 4.219, "median_bond_angstrom": 1.859}, "Tb": {"anions_around": 6.357, "median_bond_angstrom": 2.299}}, "largest_force_left_ev_angstrom": 0.044, "structure_from_learned_potential": {"lattice_angstrom": [[11.581, 0.0, 0.0], [0.0, 11.581, 0.0], [0.0, 0.0, 11.581]], "sites_fractional": [["O", 0.4255, 0.061, 0.9705], ["O", 0.653, 0.9445, 0.0861], ["O", 0.5156, 0.168, 0.7836], ["O", 0.5168, 0.4484, 0.606], ["Ga", 0.2673, 0.7981, 0.7647], ["O", 0.7198, 0.1106, 0.4252], ["O", 0.5723, 0.4168, 0.1191], ["Ga", 0.9459, 0.1195, 0.275], ["Tb", 0.9839, 0.8614, 0.1675], ["Ga", 0.8526, 0.8778, 0.8617], ["O", 0.1009, 0.8676, 0.3399], ["Ga", 0.6129, 0.4987, 0.7253], ["Ga", 0.3614, 0.1123, 0.2839], ["O", 0.52, 0.1217, 0.2883], ["Ga", 0.1417, 0.2058, 0.4701], ["O", 0.942, 0.8156, 0.7396], ["Ga", 0.203, 0.092, 0.7393], ["Tb", 0.686, 0.9843, 0.2782], ["Ga", 0.4275, 0.344, 0.5252], ["Ga", 0.0075, 0.9459, 0.676], ["O", 0.6404, 0.8415, 0.3871], ["O", 0.128, 0.3499, 0.4035], ["O", 0.5135, 0.6644, 0.5178], ["O", 0.2494, 0.6067, 0.4697], ["Ga", 0.7724, 0.7667, 0.4437], ["Ga", 0.2518, 0.4602, 0.4094], ["O", 0.0319, 0.1114, 0.4064], ["O", 0.3187, 0.7307, 0.2376], ["O", 0.6645, 0.3537, 0.3687], ["O", 0.3065, 0.9961, 0.1923], ["O", 0.3999, 0.3968, 0.3751], ["Ga", 0.8108, 0.2491, 0.8816], ["O", 0.7816, 0.6189, 0.3802], ["Tb", 0.4623, 0.746, 0.3594], ["Tb", 0.0988, 0.7184, 0.5069], ["O", 0.9141, 0.5868, 0.7941], ["Tb", 0.5648, 0.8131, 0.6529], ["Ga", 0.0769, 0.577, 0.7887], ["O", 0.1689, 0.6828, 0.7031], ["O", 0.3731, 0.7869, 0.6511], ["O", 0.3411, 0.888, 0.4078], ["O", 0.2726, 0.1178, 0.4215], ["O", 0.0451, 0.0608, 0.7785], ["O", 0.0786, 0.4261, 0.7325], ["Ga", 0.0708, 0.4054, 0.2627], ["Tb", 0.6083, 0.0298, 0.9149], ["O", 0.9205, 0.1711, 0.9728], ["O", 0.1365, 0.5881, 0.9368], ["O", 0.3315, 0.0444, 0.6424], ["O", 0.5489, 0.5946, 0.2878], ["Tb", 0.908, 0.4118, 0.635], ["Tb", 0.3655, 0.5937, 0.6285], ["Ga", 0.2927, 0.5558, 0.9122], ["Tb", 0.1866, 0.644, 0.1282], ["O", 0.549, 0.86, 0.8436], ["Tb", 0.2889, 0.9391, 0.0031], ["O", 0.07, 0.3044, 0.1371], ["O", 0.3418, 0.7233, 0.9], ["O", 0.9085, 0.0034, 0.5686], ["O", 0.9195, 0.4519, 0.2717], ["Ga", 0.2709, 0.9783, 0.5113], ["Ga", 0.3971, 0.1948, 0.8916], ["O", 0.2272, 0.9375, 0.8214], ["Ga", 0.8632, 0.6189, 0.2404], ["O", 0.8011, 0.7836, 0.1932], ["O", 0.7784, 0.7549, 0.9303], ["O", 0.7417, 0.7515, 0.6038], ["O", 0.2058, 0.4881, 0.2493], ["O", 0.149, 0.2092, 0.6262], ["O", 0.7737, 0.0047, 0.8071], ["O", 0.9736, 0.5978, 0.575], ["O", 0.8814, 0.3104, 0.4873], ["O", 0.2871, 0.3962, 0.5725], ["Ga", 0.7052, 0.7957, 0.068], ["Ga", 0.2425, 0.8689, 0.2654], ["Ga", 0.1635, 0.1654, 0.1278], ["Ga", 0.5858, 0.3446, 0.9778], ["O", 0.8492, 0.2339, 0.2228], ["O", 0.7414, 0.514, 0.634], ["Ga", 0.602, 0.2079, 0.3947], ["Tb", 0.7975, 0.5567, 0.9392], ["O", 0.0448, 0.0666, 0.1654], ["Ga", 0.9201, 0.2881, 0.0846], ["O", 0.2899, 0.2292, 0.1969], ["Ga", 0.4804, 0.1003, 0.6471], ["O", 0.3129, 0.4778, 0.7802], ["O", 0.8773, 0.9782, 0.2992], ["O", 0.8594, 0.3813, 0.9742], ["Ga", 0.61, 0.5657, 0.1493], ["Tb", 0.7649, 0.1024, 0.6194], ["O", 0.6491, 0.451, 0.8725], ["Ga", 0.5059, 0.72, 0.8988], ["O", 0.8175, 0.2602, 0.7276], ["O", 0.7671, 0.5654, 0.1234], ["Tb", 0.6317, 0.5273, 0.4539], ["O", 0.9538, 0.92, 0.979], ["O", 0.5348, 0.6346, 0.764], ["O", 0.5049, 0.2093, 0.5268], ["O", 0.5966, 0.9991, 0.6224], ["Ga", 0.2152, 0.3487, 0.7121], ["O", 0.1642, 0.8341, 0.1059], ["O", 0.6756, 0.215, 0.9604], ["O", 0.5811, 0.6863, 0.0387], ["Ga", 0.8693, 0.6789, 0.6643], ["Ga", 0.9842, 0.9507, 0.4312], ["Ga", 0.8249, 0.3421, 0.3478], ["O", 0.2664, 0.2246, 0.8072], ["O", 0.9264, 0.8007, 0.4548], ["O", 0.1738, 0.0956, 0.9855], ["Tb", 0.3851, 0.3948, 0.1666], ["O", 0.4298, 0.3166, 0.9832], ["O", 0.3394, 0.537, 0.0584], ["O", 0.1293, 0.914, 0.5697], ["O", 0.0077, 0.6654, 0.1953], ["Ga", 0.0245, 0.056, 0.9407]]}, "structure_after_r2scan": {"lattice_angstrom": [[11.609, -0.019, 0.003], [-0.019, 11.568, 0.067], [0.003, 0.067, 11.535]], "sites_fractional": [["O", 0.426, 0.0599, 0.9696], ["O", 0.6485, 0.9438, 0.0818], ["O", 0.5151, 0.1733, 0.7834], ["O", 0.5132, 0.4465, 0.6081], ["Ga", 0.2679, 0.7991, 0.76], ["O", 0.7193, 0.109, 0.4192], ["O", 0.5751, 0.4165, 0.1207], ["Ga", 0.9481, 0.1185, 0.2701], ["Tb", 0.9794, 0.8603, 0.1673], ["Ga", 0.8533, 0.8807, 0.8597], ["O", 0.0993, 0.8649, 0.3409], ["Ga", 0.6115, 0.4959, 0.7248], ["Ga", 0.3595, 0.114, 0.2875], ["O", 0.517, 0.1179, 0.2876], ["Ga", 0.1422, 0.205, 0.4717], ["O", 0.9443, 0.8188, 0.7388], ["Ga", 0.2037, 0.093, 0.7416], ["Tb", 0.6884, 0.9793, 0.2743], ["Ga", 0.4256, 0.3426, 0.5264], ["Ga", 0.0103, 0.9504, 0.6765], ["O", 0.6391, 0.8404, 0.3915], ["O", 0.1254, 0.3512, 0.4086], ["O", 0.5136, 0.6624, 0.5184], ["O", 0.2535, 0.6091, 0.4665], ["Ga", 0.7728, 0.7652, 0.4442], ["Ga", 0.2509, 0.4607, 0.4107], ["O", 0.0386, 0.1107, 0.3988], ["O", 0.3217, 0.7402, 0.229], ["O", 0.6637, 0.351, 0.3667], ["O", 0.2896, 0.0085, 0.1911], ["O", 0.3996, 0.3991, 0.3767], ["Ga", 0.811, 0.2496, 0.884], ["O", 0.7812, 0.618, 0.3815], ["Tb", 0.4609, 0.7468, 0.3597], ["Tb", 0.1025, 0.7208, 0.5045], ["O", 0.9143, 0.5888, 0.7935], ["Tb", 0.5671, 0.8143, 0.6497], ["Ga", 0.0764, 0.5767, 0.7886], ["O", 0.1706, 0.6819, 0.7018], ["O", 0.3722, 0.7898, 0.6446], ["O", 0.3397, 0.8938, 0.4032], ["O", 0.2754, 0.1214, 0.4269], ["O", 0.0467, 0.0612, 0.7821], ["O", 0.0773, 0.4258, 0.7342], ["Ga", 0.071, 0.4012, 0.2644], ["Tb", 0.6088, 0.0303, 0.9096], ["O", 0.9217, 0.1717, 0.9732], ["O", 0.1356, 0.589, 0.937], ["O", 0.3341, 0.046, 0.6454], ["O", 0.547, 0.5951, 0.2864], ["Tb", 0.9072, 0.4117, 0.6334], ["Tb", 0.3655, 0.5927, 0.6294], ["Ga", 0.2914, 0.5567, 0.9124], ["Tb", 0.1857, 0.6453, 0.1275], ["O", 0.5476, 0.859, 0.8401], ["Tb", 0.2908, 0.9346, 0.0003], ["O", 0.0711, 0.298, 0.1426], ["O", 0.3417, 0.7223, 0.8962], ["O", 0.9136, 0.0087, 0.5673], ["O", 0.9196, 0.4483, 0.2796], ["Ga", 0.2748, 0.9786, 0.5145], ["Ga", 0.3976, 0.1958, 0.893], ["O", 0.2269, 0.936, 0.8196], ["Ga", 0.8644, 0.6121, 0.2441], ["O", 0.7942, 0.7894, 0.195], ["O", 0.7777, 0.7571, 0.9278], ["O", 0.7431, 0.7474, 0.6051], ["O", 0.2035, 0.489, 0.2511], ["O", 0.1471, 0.208, 0.6282], ["O", 0.7761, 0.0076, 0.804], ["O", 0.9761, 0.5995, 0.5744], ["O", 0.8722, 0.2964, 0.493], ["O", 0.2859, 0.396, 0.5739], ["Ga", 0.7039, 0.7963, 0.065], ["Ga", 0.2388, 0.8725, 0.2635], ["Ga", 0.1709, 0.1536, 0.1316], ["Ga", 0.5867, 0.3424, 0.9808], ["O", 0.8493, 0.2322, 0.2217], ["O", 0.7386, 0.5064, 0.6314], ["Ga", 0.6001, 0.2048, 0.3918], ["Tb", 0.7937, 0.5572, 0.9368], ["O", 0.0418, 0.0625, 0.1584], ["Ga", 0.9239, 0.2877, 0.0839], ["O", 0.2889, 0.233, 0.2012], ["Ga", 0.4831, 0.102, 0.6483], ["O", 0.3116, 0.4757, 0.783], ["O", 0.8787, 0.9782, 0.3006], ["O", 0.8595, 0.3827, 0.9761], ["Ga", 0.6115, 0.5656, 0.1497], ["Tb", 0.7704, 0.1129, 0.6129], ["O", 0.647, 0.4494, 0.8731], ["Ga", 0.5057, 0.7183, 0.8965], ["O", 0.8182, 0.2642, 0.7302], ["O", 0.7687, 0.5682, 0.1245], ["Tb", 0.63, 0.524, 0.4542], ["O", 0.952, 0.9199, 0.979], ["O", 0.535, 0.6332, 0.7627], ["O", 0.5062, 0.21, 0.5257], ["O", 0.6002, 0.0031, 0.6244], ["Ga", 0.2137, 0.3491, 0.7145], ["O", 0.1603, 0.8356, 0.1053], ["O", 0.6763, 0.2138, 0.9624], ["O", 0.5822, 0.6845, 0.0359], ["Ga", 0.8761, 0.685, 0.6633], ["Ga", 0.9852, 0.9516, 0.4313], ["Ga", 0.8233, 0.3334, 0.3499], ["O", 0.2671, 0.2252, 0.8084], ["O", 0.9254, 0.802, 0.4589], ["O", 0.1769, 0.0929, 0.9844], ["Tb", 0.3866, 0.3959, 0.1686], ["O", 0.4309, 0.3146, 0.9872], ["O", 0.3389, 0.5386, 0.0589], ["O", 0.1318, 0.9157, 0.5709], ["O", 0.0054, 0.6647, 0.198], ["Ga", 0.0258, 0.0563, 0.9454]]}, "run_times": ["r²SCAN and HSE06 on the channel's crystal in our DFT code (8 atoms): 8 s on 16 vCPUs (Intel Xeon).", "melt, quench and vibrations of the glass with PET-MAD, 6 runs (115 atoms): 1,170 to 2,497 s each on 4 vCPUs (AMD EPYC, Intel Xeon).", "r²SCAN relaxation of the glass in our DFT code, 6 runs (115 atoms): 179 to 767 s each on 16 vCPUs (Intel Xeon).", "levels of the glass in our DFT code, once with HSE06 and twice with dielectric-dependent PBE0, 6 runs (115 atoms): 615 to 2,242 s each on 16 vCPUs (Intel Xeon).", "melt and quench of the insulator on the channel with PET-MAD, 10 runs (280 atoms): 1,416 to 3,960 s each on 16 vCPUs (AMD EPYC).", "r²SCAN relaxation of the stack in our DFT code, 10 runs (376 atoms): 241 to 422 s each on 16 vCPUs (Intel Xeon)."]}